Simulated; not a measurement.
{"formula": "Zn2Sn2As3P", "space_group": "C2", "property": "point defect", "of": {"defect": "Al on Zn's site"}, "method": {"name": "HSE06 supercell at one k-point, with the atoms held where r²SCAN+rVV10 left them after a search in PBEsol, and corrected for its size", "program": "VASP 6.6.1, with our DFT code for the band gap and the permittivities, and pydefect 0.10.1 for the correction", "known_error": "Twenty donors' levels were 0.13 eV from measured ones on average, but the eight deeper than 0.1 eV were 0.3 off and the worst 1.2."}, "notes": ["Charges from +1 to −1 were calculated, in a supercell of 48 atoms whose images lie 10.8 Å apart. There, at one mean-value k-point, away from Γ, VASP relaxed nine defect structures with PBEsol, and then, with r²SCAN+rVV10, the best at each charge that the defect held. A relaxation stops, often at its first step in the second functional, once it is predicted to gain under 4 meV more in the first or 8 meV in the second, and that gain is counted. One that runs out of steps may have up to 50 meV left. The size correction (after Kumagai and Oba) uses a static permittivity of 14.5 to 15.1 by axis.", "Only the nearest neighbours are listed, so longer bonds may be left out.", "A shallow level's depth isn't the hybrid's own, since the model takes its mass and permittivity from the study in r²SCAN."], "caution": "Some of these results are doubtful; see the notes after them.", "values": {"host_band_gap_eV": 0.97, "stable_charges": [1, 0], "transition_levels": [{"charges": "+1/0", "above_valence_band_eV": 0.97, "below_conduction_band_eV": 0.0, "kind": "shallow donor"}]}, "structure": {"cell": {"a": 12.968, "b": 5.792, "c": 5.775, "beta": 116.44}, "sites": [["Zn", "4c", 0.1206, 0, 0.8604], ["Sn", "4c", 0.1244, 0.4877, 0.3776], ["As", "2a", 0, 0.7662, 0], ["As", "4c", 0.2499, 0.7416, 0.7769], ["P", "2b", 0, 0.2252, 0.5]], "relaxed_in": "r²SCAN+rVV10", "starting_structure": "a calculated one from the Open Quantum Materials Database"}, "ground_state": {"method": "r²SCAN+rVV10", "program": "our DFT code", "energy_above_hull_meV_per_atom": 2, "magnetic_order": "none"}, "notes_on_the_results": {"notes": ["VASP then ran HSE06 on two of the defect's structures and on the perfect cell, with the atoms held. Those are the states that were stable in r²SCAN or might become so, and the hybrid hasn't tested any other charge. The valence-band top is the perfect cell's highest level, moved by r²SCAN's step from its k-point to the true top, and the gap of 1.0 eV is HSE06's by our DFT code. These values leave out spin–orbit coupling, which narrows the ground state's gap by 0.07 eV.", "As the Fermi level rises through the gap, the defect's charge goes from +1 to 0. (+1/0) is shallow: no deeper state of its electron was found, and a hydrogen-like model with a calculated band mass of 0.072 free-electron masses binds it by under 0.01 eV. No negative state was found to be stable in the gap.", "Counting from the valence-band top, the study from r²SCAN+rVV10's energies, in the same gap, has (+1/0) shallow, under 0.01 eV from the conduction-band bottom by a hydrogen-like model.", "At a charge of +1, it has 1 P at 2.39 Å and 3 As at 2.48 Å, where Zn had 1 P at 2.36 Å and 3 As at 2.46 Å.", "In HSE06 some of the charge is in a band at a charge of 0, so that state is left out.", "At a charge of −1 the extra electrons spread widely from each of the search's usual starting structures that settled in PBEsol, whose conduction band lies too low. So four distorted starting structures were relaxed again at a k-point where that band lies 0.07 eV higher. The lowest structure that kept those electrons localised was relaxed in r²SCAN+rVV10 at the usual k-point, and kept them there too.", "These further numbers aren't settled. A state at a charge of 0 isn't counted, since some of the charge is in a band. If it is counted, then by HSE06's own states, at +1 and 0, (+1/0) lies 0.79 eV inside the conduction band. The energy of so spread an electron depends on the cell. At its one k-point, the perfect crystal's lowest empty level lies 1.16 eV above the conduction-band bottom, and the electron gains up to 0.11 eV by exchange with itself.", "The remaining notes are on the crystal's structure and ground state.", "At its size, the gap in r²SCAN+rVV10 is typically 20 to 40% too narrow, by our tests, and can be under half the real one."]}, "run_times": {"this_property": ["Our DFT code, r²SCAN single point, 2 runs (8 atoms): 11 s (48 k-points) and 22 s (200 k-points) on 4 vCPUs (AMD EPYC).", "Our DFT code, r²SCAN single point with band energies (8 atoms, 135 k-points, bands at 172 k-points): 15 s on 16 vCPUs (AMD EPYC).", "Our DFT code, r²SCAN single point with band energies, 2 runs (8 atoms): 12 s (5×5×5 k-mesh, bands at 4 k-points) and 19 s (135 k-points, bands at 5 k-points) on 4 vCPUs (AMD EPYC).", "Our DFT code, HSE06 single point with band energies (8 atoms, 75 k-points, bands at 3 k-points): 1.9 min on 16 vCPUs (AMD EPYC).", "Our DFT code, r²SCAN DFPT Γ-point phonons, permittivity and Born charges with their ground state (8 atoms, 200 k-points, further k-points of its own for the field's response): 3.7 min on 16 vCPUs (AMD EPYC).", "pydefect, finite-size charge corrections, 10 runs: 2 to 3 s each on 4 vCPUs, summing to 24 s.", "Its runs, timed or not, include those on the perfect crystal, and the semilocal search for the defect's structures."]}}